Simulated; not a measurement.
{"series": "Ions by the loss of X from HfF3X, in the gas", "what_changes": "the ligand X", "about": "These values are gathered from the members' own records, and the series may have further members that aren't given here. A pair of members is compared in the methods that have both. The methods disagree on it if two put it in opposite orders, each by more than any stated margin, and it's otherwise too close to tell if one is within that margin. Signs are counted likewise. A percentage is null where the mean size is within the margin. Agreement between methods doesn't show that they're right.", "quantities": [{"quantity": "the threshold at 0 K of dissociative attachment, with the electron on what is lost, in eV", "methods_and_checks": ["A threshold is the least energy that an electron has to bring for the parts at rest, with no barrier or resonance calculated, and a negative one means that the step gives out energy. Single points in PySCF, in a triple-zeta basis with diffuse functions (quadruple zeta for CCSD(T)), on ωB97X-D3(BJ) structures, with a shared spin–orbit shift and, unless the value is vertical, zero-point energy. A member may never have been made. Each ion has the lowest form that any start reached. Other isomers weren't searched for, and may lie lower. Thresholds of attachment aren't checked against measurements."], "members": [{"member": "e⁻ + HfCpF3 → HfF3 + Cp⁻ (X = Cp)", "ωB97M-V": 2.65, "PBE0-D3(BJ)": 2.53, "r²SCAN-D4": 2.51, "B2GP-PLYP-D3(BJ)": 2.65}, {"member": "e⁻ + HfHF3 → HfF3 + H⁻ (X = H)", "ωB97M-V": 2.69, "PBE0-D3(BJ)": 2.68, "r²SCAN-D4": 2.61, "B2GP-PLYP-D3(BJ)": 2.81, "CCSD(T)": 2.68}, {"member": "e⁻ + HfMeF3 → HfF3 + CH3⁻ (X = Me)", "ωB97M-V": 3.45, "PBE0-D3(BJ)": 3.44, "r²SCAN-D4": 3.37, "B2GP-PLYP-D3(BJ)": 3.45, "CCSD(T)": 3.36}, {"member": "e⁻ + HfF4 → HfF3 + F⁻ (X = F)", "ωB97M-V": 3.6, "PBE0-D3(BJ)": 3.54, "r²SCAN-D4": 3.62, "B2GP-PLYP-D3(BJ)": 3.56, "CCSD(T)": 3.61}, {"member": "e⁻ + HfF3Cl → HfF3 + Cl⁻ (X = Cl)", "ωB97M-V": 1.75, "PBE0-D3(BJ)": 1.71, "r²SCAN-D4": 1.74, "B2GP-PLYP-D3(BJ)": 1.79, "CCSD(T)": 1.76}, {"member": "e⁻ + HfF3(NH2) → HfF3 + NH2⁻ (X = NH2, amido)", "ωB97M-V": 4.0, "PBE0-D3(BJ)": 3.97, "r²SCAN-D4": 3.93, "B2GP-PLYP-D3(BJ)": 3.99, "CCSD(T)": 3.9}, {"member": "e⁻ + HfF3(NMe2) → HfF3 + NMe2⁻ (X = NMe2, dimethylamido)", "ωB97M-V": 3.66, "PBE0-D3(BJ)": 3.58, "r²SCAN-D4": 3.5, "B2GP-PLYP-D3(BJ)": 3.73, "CCSD(T)": 3.65}, {"member": "e⁻ + HfF3(OH) → HfF3 + OH⁻ (X = OH, hydroxo)", "ωB97M-V": 4.1, "PBE0-D3(BJ)": 4.04, "r²SCAN-D4": 4.04, "B2GP-PLYP-D3(BJ)": 4.06, "CCSD(T)": 4.04}], "agreement": {"margin": 0.05, "all methods": {"on_each_member's_sign": {"agree": 8, "disagree": 0}, "on_each_pair's_order": {"agree": 26, "disagree": 1, "too_close_to_tell": 1}}, "PBE0-D3(BJ) against ωB97M-V": {"on_each_member's_sign": {"agree": 8, "disagree": 0}, "on_each_pair's_order": {"agree": 26, "disagree": 0, "too_close_to_tell": 2}, "mean_difference": -0.0512, "mean_absolute_difference_as_percent_of_the_mean_size": 1.6, "mean_absolute_difference_in_changes_between_members_as_percent_of_their_mean_size": 4.7}, "r²SCAN-D4 against ωB97M-V": {"on_each_member's_sign": {"agree": 8, "disagree": 0}, "on_each_pair's_order": {"agree": 26, "disagree": 1, "too_close_to_tell": 1}, "mean_difference": -0.0725, "mean_absolute_difference_as_percent_of_the_mean_size": 2.4, "mean_absolute_difference_in_changes_between_members_as_percent_of_their_mean_size": 7.5}, "B2GP-PLYP-D3(BJ) against ωB97M-V": {"on_each_member's_sign": {"agree": 8, "disagree": 0}, "on_each_pair's_order": {"agree": 27, "disagree": 0, "too_close_to_tell": 1}, "mean_difference": 0.0175, "mean_absolute_difference_as_percent_of_the_mean_size": 1.2, "mean_absolute_difference_in_changes_between_members_as_percent_of_their_mean_size": 6.9}, "CCSD(T) against ωB97M-V": {"on_each_member's_sign": {"agree": 7, "disagree": 0}, "on_each_pair's_order": {"agree": 20, "disagree": 0, "too_close_to_tell": 1}, "mean_difference": -0.0357, "mean_absolute_difference_as_percent_of_the_mean_size": 1.2, "mean_absolute_difference_in_changes_between_members_as_percent_of_their_mean_size": 5.9}}}, {"quantity": "the threshold at 0 K of dissociative ionisation, in eV", "methods_and_checks": ["A threshold is the least energy that an electron has to bring for the parts at rest, with no barrier or resonance calculated, and a negative one means that the step gives out energy. Single points in PySCF, in a triple-zeta basis with diffuse functions (quadruple zeta for CCSD(T)), on ωB97X-D3(BJ) structures, with a shared spin–orbit shift and, unless the value is vertical, zero-point energy. A member may never have been made. Each ion has the lowest form that any start reached. Other isomers weren't searched for, and may lie lower. The check that follows covers only the members that are marked as within it. On 16 measured thresholds of dissociative ionisation (of halomethanes, three hydrides and three carbonyls), ωB97M-V is off by a mean of 0.25 eV (2.1%), which passes the limit of 3% that was set beforehand, as do its trends."], "members": [{"member": "e⁻ + HfCpF3 → HfF3⁺ + Cp + 2 e⁻ (X = Cp)", "ωB97M-V": 12.43, "PBE0-D3(BJ)": 12.31, "r²SCAN-D4": 12.24, "B2GP-PLYP-D3(BJ)": 12.54}, {"member": "e⁻ + HfHF3 → HfF3⁺ + H + 2 e⁻ (X = H)", "ωB97M-V": 11.44, "PBE0-D3(BJ)": 11.31, "r²SCAN-D4": 11.34, "B2GP-PLYP-D3(BJ)": 11.38, "CCSD(T)": 11.44}, {"member": "e⁻ + HfMeF3 → HfF3⁺ + CH3 + 2 e⁻ (X = Me)", "ωB97M-V": 11.5, "PBE0-D3(BJ)": 11.42, "r²SCAN-D4": 11.29, "B2GP-PLYP-D3(BJ)": 11.46, "CCSD(T)": 11.44}, {"member": "e⁻ + HfF4 → HfF3⁺ + F + 2 e⁻ (X = F)", "ωB97M-V": 14.93, "PBE0-D3(BJ)": 14.81, "r²SCAN-D4": 14.95, "B2GP-PLYP-D3(BJ)": 14.97, "CCSD(T)": 14.98}, {"member": "e⁻ + HfF3Cl → HfF3⁺ + Cl + 2 e⁻ (X = Cl)", "ωB97M-V": 13.33, "PBE0-D3(BJ)": 13.28, "r²SCAN-D4": 13.36, "B2GP-PLYP-D3(BJ)": 13.35, "CCSD(T)": 13.32}, {"member": "e⁻ + HfF3(NH2) → HfF3⁺ + NH2 + 2 e⁻ (X = NH2, amido)", "ωB97M-V": 12.67, "PBE0-D3(BJ)": 12.56, "r²SCAN-D4": 12.51, "B2GP-PLYP-D3(BJ)": 12.68, "CCSD(T)": 12.65}, {"member": "e⁻ + HfF3(NMe2) → HfF3⁺ + NMe2 + 2 e⁻ (X = NMe2, dimethylamido)", "ωB97M-V": 12.12, "PBE0-D3(BJ)": 12.03, "r²SCAN-D4": 11.95, "B2GP-PLYP-D3(BJ)": 12.25, "CCSD(T)": 12.19}, {"member": "e⁻ + HfF3(OH) → HfF3⁺ + OH + 2 e⁻ (X = OH, hydroxo)", "ωB97M-V": 13.8, "PBE0-D3(BJ)": 13.67, "r²SCAN-D4": 13.7, "B2GP-PLYP-D3(BJ)": 13.85, "CCSD(T)": 13.85}], "agreement": {"margin": 0.05, "all methods": {"on_each_member's_sign": {"agree": 8, "disagree": 0}, "on_each_pair's_order": {"agree": 27, "disagree": 0, "too_close_to_tell": 1}}, "PBE0-D3(BJ) against ωB97M-V": {"on_each_member's_sign": {"agree": 8, "disagree": 0}, "on_each_pair's_order": {"agree": 28, "disagree": 0}, "mean_difference": -0.104, "mean_absolute_difference_as_percent_of_the_mean_size": 0.8, "mean_absolute_difference_in_changes_between_members_as_percent_of_their_mean_size": 2.3}, "r²SCAN-D4 against ωB97M-V": {"on_each_member's_sign": {"agree": 8, "disagree": 0}, "on_each_pair's_order": {"agree": 27, "disagree": 0, "too_close_to_tell": 1}, "mean_difference": -0.11, "mean_absolute_difference_as_percent_of_the_mean_size": 1.0, "mean_absolute_difference_in_changes_between_members_as_percent_of_their_mean_size": 7.5}, "B2GP-PLYP-D3(BJ) against ωB97M-V": {"on_each_member's_sign": {"agree": 8, "disagree": 0}, "on_each_pair's_order": {"agree": 28, "disagree": 0}, "mean_difference": 0.0325, "mean_absolute_difference_as_percent_of_the_mean_size": 0.5, "mean_absolute_difference_in_changes_between_members_as_percent_of_their_mean_size": 5.6}, "CCSD(T) against ωB97M-V": {"on_each_member's_sign": {"agree": 7, "disagree": 0}, "on_each_pair's_order": {"agree": 20, "disagree": 0, "too_close_to_tell": 1}, "mean_difference": 0.0114, "mean_absolute_difference_as_percent_of_the_mean_size": 0.3, "mean_absolute_difference_in_changes_between_members_as_percent_of_their_mean_size": 3.6}}}, {"quantity": "the threshold at 0 K of dissociative attachment, with the electron on what remains, in eV", "methods_and_checks": ["A threshold is the least energy that an electron has to bring for the parts at rest, with no barrier or resonance calculated, and a negative one means that the step gives out energy. Single points in PySCF, in a triple-zeta basis with diffuse functions (quadruple zeta for CCSD(T)), on ωB97X-D3(BJ) structures, with a shared spin–orbit shift and, unless the value is vertical, zero-point energy. A member may never have been made. Each ion has the lowest form that any start reached. Other isomers weren't searched for, and may lie lower. Thresholds of attachment aren't checked against measurements."], "members": [{"member": "e⁻ + HfCpF3 → HfF3⁻ + Cp (X = Cp)", "ωB97M-V": 3.19, "PBE0-D3(BJ)": 3.13, "r²SCAN-D4": 3.18, "B2GP-PLYP-D3(BJ)": 3.25}, {"member": "e⁻ + HfHF3 → HfF3⁻ + H (X = H)", "ωB97M-V": 2.21, "PBE0-D3(BJ)": 2.14, "r²SCAN-D4": 2.27, "B2GP-PLYP-D3(BJ)": 2.09, "CCSD(T)": 2.08}, {"member": "e⁻ + HfMeF3 → HfF3⁻ + CH3 (X = Me)", "ωB97M-V": 2.26, "PBE0-D3(BJ)": 2.24, "r²SCAN-D4": 2.22, "B2GP-PLYP-D3(BJ)": 2.18, "CCSD(T)": 2.09}, {"member": "e⁻ + HfF4 → HfF3⁻ + F (X = F)", "ωB97M-V": 5.7, "PBE0-D3(BJ)": 5.64, "r²SCAN-D4": 5.88, "B2GP-PLYP-D3(BJ)": 5.69, "CCSD(T)": 5.63}, {"member": "e⁻ + HfF3Cl → HfF3⁻ + Cl (X = Cl)", "ωB97M-V": 4.09, "PBE0-D3(BJ)": 4.11, "r²SCAN-D4": 4.29, "B2GP-PLYP-D3(BJ)": 4.07, "CCSD(T)": 3.96}, {"member": "e⁻ + HfF3(NH2) → HfF3⁻ + NH2 (X = NH2, amido)", "ωB97M-V": 3.43, "PBE0-D3(BJ)": 3.39, "r²SCAN-D4": 3.44, "B2GP-PLYP-D3(BJ)": 3.4, "CCSD(T)": 3.29}, {"member": "e⁻ + HfF3(NMe2) → HfF3⁻ + NMe2 (X = NMe2, dimethylamido)", "ωB97M-V": 2.88, "PBE0-D3(BJ)": 2.85, "r²SCAN-D4": 2.88, "B2GP-PLYP-D3(BJ)": 2.96, "CCSD(T)": 2.84}, {"member": "e⁻ + HfF3(OH) → HfF3⁻ + OH (X = OH, hydroxo)", "ωB97M-V": 4.56, "PBE0-D3(BJ)": 4.49, "r²SCAN-D4": 4.64, "B2GP-PLYP-D3(BJ)": 4.57, "CCSD(T)": 4.49}], "agreement": {"margin": 0.05, "all methods": {"on_each_member's_sign": {"agree": 8, "disagree": 0}, "on_each_pair's_order": {"agree": 27, "disagree": 0, "too_close_to_tell": 1}}, "PBE0-D3(BJ) against ωB97M-V": {"on_each_member's_sign": {"agree": 8, "disagree": 0}, "on_each_pair's_order": {"agree": 27, "disagree": 0, "too_close_to_tell": 1}, "mean_difference": -0.0412, "mean_absolute_difference_as_percent_of_the_mean_size": 1.3, "mean_absolute_difference_in_changes_between_members_as_percent_of_their_mean_size": 2.5}, "r²SCAN-D4 against ωB97M-V": {"on_each_member's_sign": {"agree": 8, "disagree": 0}, "on_each_pair's_order": {"agree": 27, "disagree": 0, "too_close_to_tell": 1}, "mean_difference": 0.06, "mean_absolute_difference_as_percent_of_the_mean_size": 2.0, "mean_absolute_difference_in_changes_between_members_as_percent_of_their_mean_size": 7.3}, "B2GP-PLYP-D3(BJ) against ωB97M-V": {"on_each_member's_sign": {"agree": 8, "disagree": 0}, "on_each_pair's_order": {"agree": 27, "disagree": 0, "too_close_to_tell": 1}, "mean_difference": -0.0137, "mean_absolute_difference_as_percent_of_the_mean_size": 1.4, "mean_absolute_difference_in_changes_between_members_as_percent_of_their_mean_size": 5.6}, "CCSD(T) against ωB97M-V": {"on_each_member's_sign": {"agree": 7, "disagree": 0}, "on_each_pair's_order": {"agree": 20, "disagree": 0, "too_close_to_tell": 1}, "mean_difference": -0.107, "mean_absolute_difference_as_percent_of_the_mean_size": 3.0, "mean_absolute_difference_in_changes_between_members_as_percent_of_their_mean_size": 3.6}}}]}